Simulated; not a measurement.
{"formula": "MgB9N", "space_group": "R-3m", "property": "core-level binding energy in X-ray photoemission", "of": {"line": "Mg 2p3/2"}, "method": {"name": "HSE06 without the valence electrons' spin–orbit coupling, with a core electron taken out of one atom in a supercell of 88 atoms, and the valence electrons relaxed (ΔSCF)", "program": "dft", "known_error": "In our tests without moments, this calculation in HSE06 missed 25 measured lines of B to Ti by 0.45 eV on average, mostly on the low side."}, "notes": ["The hole leaves the supercell charged. The DFT code adds 0.34 eV for its periodic images, with the electrons' permittivity of 6.7 to 7.3 that it gives in r²SCAN.", "Counted from the valence band's top, an energy tells as much of that top as of the atom's charge, and a spectrum that is counted from the Fermi level would lie higher.", "The energies are the calculation's own, with no measured line to set their scale. In the supercell, the DFT code's search for a lower state of the electrons was off. Satellites, vibrations and surfaces are left out.", "The remaining notes are on the crystal's structure and ground state.", "The gap in r²SCAN is typically 20 to 30% too narrow, by our tests."], "values": {"binding_energy_from_the_valence_band_top_eV": 50.22, "counted_from": "the valence band's top"}, "structure": {"cell": {"a": 5.478, "c": 19.987}, "sites": [["Mg", "6c", 0, 0, 0.1959], ["B", "18h", 0.1059, 0.8941, 0.5362], ["B", "18h", 0.1078, 0.8922, 0.0676], ["B", "18h", 0.1562, 0.8438, 0.6827], ["N", "6c", 0, 0, 0.3004]], "relaxed_in": "r²SCAN", "starting_structure": "a measured one from the Crystallography Open Database"}, "ground_state": {"method": "r²SCAN", "program": "dft", "energy_above_hull_meV_per_atom": 0, "magnetic_order": "none"}, "notes_on_the_results": {"notes": ["The same calculation in plain r²SCAN gives 52.02 eV. Part of that difference is the core's own, and alike in all of the element's crystals.", "The energies include +0.12 eV, by which a finer search of the k-points moves their zero in the ground state's own functional."]}, "run_times": {"this_property": ["HSE06 single point (22 atoms, 108 k-points): 13 s on 16 vCPUs (AMD EPYC).", "r²SCAN DFPT permittivity and Born charges with their ground state (22 atoms, 128 k-points, 128-point k-mesh for the density and further k-points of its own for the field's response): 10 s on 16 vCPUs (AMD EPYC).", "pydefect, image-charge correction: 2 s on 4 vCPUs (AMD EPYC).", "HSE06 ΔSCF core-level binding energy from a ground state and a spin-polarised core-hole run (88 atoms, 3×3×3 k-mesh): 19 min on 16 vCPUs (AMD EPYC).", "r²SCAN single point (22 atoms, 108 k-points): 6 s on 4 vCPUs (AMD EPYC).", "r²SCAN ΔSCF core-level binding energy from a ground state and a spin-polarised core-hole run (88 atoms, 3×3×3 k-mesh): 33 s on 16 vCPUs (AMD EPYC).", "Together these used 5.3 vCPU-hours."]}}